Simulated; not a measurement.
{"formula": "LaFeNi4", "space_group": "P-6m2", "property": "electric field gradients and quadrupole couplings", "method": {"name": "r²SCAN", "program": "our DFT code", "known_error": "In our tests on 74 crystals, none a known magnet or with a U, 83 quadrupole couplings lay typically 10% from the measured ones, but small ones can be far off, and in four salts with nearly degenerate d orbitals Fe's Mössbauer splittings were mostly 1.6 to 3 times too large."}, "notes": ["The gradients are for atoms at rest. Vzz is the tensor's principal value of largest size. A coupling is the size of eQVzz/h, for the isotope's tabulated quadrupole moment Q (Stone, IAEA, INDC(NDS)-0833, 2021). A site's number counts its element's sites in the structure's order.", "The gradients are those of the magnetic state, whose order, uneven filling of the orbitals or slight distortion can give a site a gradient or an asymmetry that the structure's symmetry forbids. Where it makes a site's atoms differ, the largest is given. An NQR line leaves out the hyperfine field of that order, which would split it.", "The remaining notes are on the crystal's structure and ground state.", "r²SCAN puts the magnetic metals Cr, Fe and Co too low in energy beside many of their compounds, so one that has been made can seem unstable, most of all where that element is among its competing phases.", "r²SCAN can give a metal moments that are too large, or that the real one lacks, and can choose the wrong order."], "caution": "Some of these results are doubtful; see the notes after them.", "structure": {"cell": {"a": 5.046, "c": 3.911}, "sites": [["La", "1a", 0, 0, 0], ["Fe", "1c", "1/3", "2/3", 0], ["Ni", "1e", "2/3", "1/3", 0], ["Ni", "3k", 0.5015, 0.4985, 0.5]], "relaxed_in": "r²SCAN", "starting_structure": "a calculated one from the Materials Project"}, "values": {"sites": {"La": {"Vzz_1e21_V_per_m2": 4.46, "asymmetry": 0.0, "Vzz_axis": "along c", "isotope": "139La", "quadrupole_coupling_size_MHz": 22.2, "highest_NQR_line_MHz": 4.76}, "Fe": {"Vzz_1e21_V_per_m2": -9.85, "asymmetry": 0.0}, "Ni1": {"Vzz_1e21_V_per_m2": -2.4, "asymmetry": 0.0, "isotope": "61Ni", "quadrupole_coupling_size_MHz": 9.38, "highest_NQR_line_MHz": 4.69}, "Ni2": {"Vzz_1e21_V_per_m2": -2.46, "asymmetry": 0.86, "isotope": "61Ni", "quadrupole_coupling_size_MHz": 9.63, "highest_NQR_line_MHz": 5.38}}}, "ground_state": {"method": "r²SCAN", "program": "our DFT code", "energy_above_hull_meV_per_atom": 46, "magnetic_order": "ferromagnetic"}, "notes_on_the_results": {"notes": ["The gradient at Ni1 and Ni2 is less sure than the known error says. In our repeats of gradients over 0.3 × 10²¹ V/m² that passed our other checks, our DFT code's and VASP's sizes differed by over a quarter at 17 of 48 sites of Ni and 12 of 44 of Ir, against 4% of all others.", "At Fe, Ni1 and Ni2, a coarser mesh of k-points may change the gradient by up to a quarter, or by 0.04 × 10²¹ V/m² where it is small.", "Where the asymmetry is near 1, Vzz's sign and axis say little."]}, "run_times": {"this_property": ["Our DFT code, r²SCAN single point with electric field gradients, 2 runs (6 atoms, spin-polarised): 47 s (2,704 k-points) and 93 s (5,376 k-points) on 16 vCPUs (AMD EPYC)."]}}